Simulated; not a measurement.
{"formula": "RbKOsF6", "space_group": "P312", "property": "magnetic ground state among collinear orders", "method": {"name": "r²SCAN", "program": "dft", "known_error": "On insulators without a U in our tests, it told rightly whether a magnet has a net moment or is an antiferromagnet in 124 of 135, missed measured ordered moments by 0.4 μB on average, and gave an order to 9 of 22 that really have none. Its competing phases and elements may have used any of our builds. Put on one zero, their energies agreed within 0.13 meV per atom in nine of ten, but about one magnetic run in fifty ended in another state."}, "notes": ["The moments are spins alone, and a site's is that within a sphere whose radius is about 0.4 of its atom's shortest bond. That holds only a third to three quarters of a 4d or 5d ion's spin.", "The values with spin–orbit coupling rest on a further run, with no atom moved and the spins started along c. All the others leave it out.", "The magnetic orders were compared without spin–orbit coupling, which is strong on Os, and can change which is lowest."], "caution": "Some of these results are doubtful; see the notes after them.", "values": {"magnetic_order": "ferromagnetic", "kind_of_order_is_decided_in_this_method": false, "net_moment_μB_per_formula_unit": 2.0, "magnetisation_T": 0.13, "site_moments_μB": {"Os": 1.03, "F": [0.07, 0.04]}, "with_spin_orbit": {"sizes_of_spin_moments_μB": {"Os": 0.96}, "net_spin_moment_μB_per_formula_unit": 1.88}, "without_it_on_the_same_k_points": {"sizes_of_spin_moments_μB": {"Os": 1.03}, "net_spin_moment_μB_per_formula_unit": 2.0}, "list_of_orders_from_another_structure_or_filling": [{"order": "spins opposed in all of the Os–Os pairs at 5.43 Å and all at 6.22 Å", "energy_meV_per_magnetic_atom": -0.2}, {"order": "spins opposed in all of the Os–Os pairs at 5.43 Å and none at 6.22 Å", "energy_meV_per_magnetic_atom": -0.1}, {"order": "spins opposed in none of the Os–Os pairs at 5.43 Å and half at 6.22 Å", "energy_meV_per_magnetic_atom": 0.0}, {"order": "parallel spins", "energy_meV_per_magnetic_atom": 0}]}, "structure": {"cell": {"a": 6.238, "c": 5.433}, "sites": [["Rb", "1a", 0, 0, 0], ["K", "1d", "1/3", "2/3", 0.5], ["Os", "1f", "2/3", "1/3", 0.5], ["F", "6l", 0.4092, 0.0767, 0.7058]], "relaxed_in": "r²SCAN", "starting_structure": "a calculated one from the Alexandria database"}, "ground_state": {"method": "r²SCAN", "program": "dft", "energy_above_hull_meV_per_atom": 55}, "notes_on_the_results": {"notes": ["By their coarse meshes of k-points, the list's energies can be several meV off.", "The runs in the list of orders had another structure, spin state or filling of the orbitals than the ground state, so their energies don't measure the coupling of its spins.", "The lowest orders that were compared lie within 1 meV per magnetic atom of each other, so in this method the crystal would order only below about 10 K, if at all, unless other pairs of spins couple more strongly.", "The magnetic order is undecided, since the lowest states are too close to rank with confidence. One of them has opposed spins and no net moment, and the values are for another.", "No state is clearly lower than this one, of those found from 13 collinear starts. The list's distances and energies, per Os, are from rougher runs with fewer k-points, on one structure close to the final one. With the two compared states relaxed and with the full k-points, the best other state lies 0.2 meV per Os lower. That is so slight that parallel spins are shown by convention. The list leaves out further states, from 0.0 up.", "Parallel spins gain 179 meV per Os on leaving the crystal's symmetry, under which the electrons share a degenerate level's orbitals equally. That comes from filling some of those orbitals rather than others, together with the distortion, and mostly from the filling if the atoms hardly move.", "A distortion to a lower symmetry strains the crystal by up to 0.7% and shifts atoms by up to 0.04 Å, which is averaged out in the structure that is given. Before that averaging, Os has 6 F (2 at 1.94, 2 at 1.95 and 2 at 1.98 Å).", "Without a U, the gap in r²SCAN of a compound with moments on an open d shell can be several times too narrow.", "By the formula's charges, its Os has four 5d electrons, and in an octahedron spin–orbit coupling usually leaves such an ion with no moment (J = 0). So the real crystal may well have no moments on Os, and no order of them. In our tests K₂OsBr₆ and Ba₂YIrO₆ kept their moments even with the coupling, though both are really non-magnetic (Warzanowski et al., doi:10.1103/PhysRevB.108.125120, 2023; and Hammerath et al., arXiv:1707.06027, 2017)."]}}